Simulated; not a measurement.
{"formula": "Rh3Al", "space_group": "I4/mmm", "property": "Bader charges", "method": {"name": "r²SCAN, with Bader's analysis of the density", "program": "our DFT code", "known_error": "In our tests on over 100 crystals, our DFT code's and VASP's mean charges of an element differed by 0.01 e in the median, and by about 0.3 e at most, in perchlorates, where our DFT code's match a calculation with all the electrons."}, "notes": ["Sites are numbered by element in the order of the structure's list, and are given only where an element's atoms differ by 0.05 e or more.", "A Bader charge is not an oxidation state: in a salt it's usually smaller, and in an alloy it also counts how the atoms share the space.", "Our own script averages the atoms' charges, and gives any maximum of the density on a bond between two like atoms of a non-metal or metalloid to those atoms.", "Electrons between the atoms, as in an electride, count as an atom's unless the density has a maximum there."], "structure": {"cell": {"a": 3.832, "c": 7.443}, "sites": [["Rh", "2a", 0, 0, 0], ["Rh", "4d", 0, 0.5, 0.25], ["Al", "2b", 0, 0, 0.5]], "relaxed_in": "r²SCAN", "starting_structure": "a calculated one from the Open Quantum Materials Database"}, "values": {"mean_charges_e": {"Rh": -0.66, "Al": 1.98}, "charges_of_unlike_sites_e": {"Rh1": -0.58, "Rh2": -0.7}, "mean_basin_volumes_Å3": {"Rh": 16.4, "Al": 5.6}}, "ground_state": {"method": "r²SCAN", "program": "our DFT code", "energy_above_hull_meV_per_atom": 67, "magnetic_order": "none"}, "run_times": {"this_property": ["Our DFT code, r²SCAN single point with Bader charges (4 atoms, 3,888 k-points): 15 s on 4 vCPUs (AMD EPYC)."]}}